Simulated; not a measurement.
{"formula": "CsAuBr2", "space_group": "R-3m", "property": "relaxed structure and formation energy", "method": {"name": "r²SCAN+rVV10", "program": "our DFT code"}, "notes": ["A learned potential took the relaxation's first steps, and DFT finished it. No distortion of lower symmetry was looked for, except any that an order of spins or orbitals brings, so the crystal may be unstable against one.", "The values with spin–orbit coupling rest on a further run, with no atom moved. All the others leave it out. In our tests on six compounds, our DFT code and VASP differed by 0.01 eV per atom on average in the coupling's effect on the formation energy.", "The hull is built from a list of measured and predicted phases of these elements, in the same method. Most of those were relaxed by a learned potential and then loosely by DFT, which in a few left the potential's cell as it was.", "In our tests the cohesive energies of 22 transition metals missed by 0.4 eV per atom on average, and a compound carries its elements' errors in proportion.", "The formation energy is relative to bcc Cs, fcc Au and solid Br₂.", "In our tests on compounds of Rh, Ir, Pd, Pt or Au with oxygen or a halogen, the gap in r²SCAN+rVV10 was typically 30 to 50% narrower than HSE06's, which may itself be too wide.", "With spin–orbit coupling a gap in r²SCAN+rVV10 is usually too narrow, so it needn't be nearer the real one than the gap without."], "structure": {"cell": {"a": 5.903, "c": 21.562}, "sites": [["Cs", "3a", 0, 0, 0], ["Au", "3b", 0, 0, 0.5], ["Br", "6c", 0, 0, 0.3891]], "relaxed_in": "r²SCAN+rVV10", "before_relaxation": {"source": "a calculated one from the Alexandria database", "space_group": "R-3m", "cell": {"a": 5.969, "c": 22.515}, "sites": [["Cs", "3a", 0, 0, 0], ["Au", "3b", 0, 0, 0.5], ["Br", "6c", 0, 0, 0.3925]]}}, "values": {"formation_energy_eV_per_atom": -0.962, "energy_above_hull_meV_per_atom": 195, "cohesive_energy_eV_per_atom": 2.85, "band_gap_eV": 3.59, "gap_is_direct": false, "least_direct_gap_eV": 4.09, "density_g_per_cm3": 3.75, "volume_Å3_per_atom": 54.22, "magnetic_order": "none", "formation_energy_with_spin_orbit_eV_per_atom": -0.942, "band_gap_with_spin_orbit_eV": 3.29, "least_direct_gap_with_spin_orbit_eV": 3.77, "dimensions_of_bonding": 3, "is_polar": false, "nearest_neighbours_Å": {"Au–Br": 2.39, "Cs–Br": 3.61}, "neighbours": {"Cs": "6 Br at 3.61 Å", "Au": "2 Br at 2.39 Å (180° apart)", "Br": "1 Au at 2.39 Å and 3 Cs at 3.61 Å"}, "lowest_mixture_of_other_formulas": [{"formula": "CsAuBr3", "space_group": "I4/mmm", "share_of_atoms": 0.625, "formation_energy_eV_per_atom": -1.028, "structure_is_from": "the Materials Project"}, {"formula": "CsBr", "space_group": "Pm-3m", "share_of_atoms": 0.25, "formation_energy_eV_per_atom": -2.06, "structure_is_from": "the Materials Project"}, {"formula": "Au", "share_of_atoms": 0.125}], "energy_above_that_mixture_meV_per_atom": 195}, "notes_on_the_results": {"notes": ["No other structure of this formula was found to lie lower.", "No moments survive from a start with parallel spins.", "The band gap is indirect, from the zone-boundary point k = (0, 0, 1.5) to Γ. The least direct gap lies at a point near k = (0, 0, 0.44). Here k is in the reciprocal axes of the conventional cell."], "on_the_method": {"known_error": "On compounds with a large volume per atom in our tests, it missed measured formation enthalpies by 0.06 eV per atom and volumes by 1.7% on average. Its competing phases and elements may have used any of our builds. Put on one zero, their energies agreed within 0.13 meV per atom in nine of ten, but about one magnetic run in fifty ended in another state."}}, "run_times": {"relaxation_and_ground_state": ["The learned potential PET-MAD, first guess at the structure, which DFT may not use (4 atoms): 12 s on 4 vCPUs (AMD EPYC).", "Our DFT code, r²SCAN+rVV10 single point, 2 runs (4 atoms): 4 s (36 k-points) and 9 s (49 k-points, spin-polarised) on 4 vCPUs (Intel Xeon).", "Our DFT code, r²SCAN+rVV10 relaxation, 3 runs (4 atoms): from 6 s (50 k-points, 2 steps) to 22 s (49 k-points, 7 steps) on 4 vCPUs (Intel Xeon), summing to 45 s.", "Our DFT code, r²SCAN+rVV10 single point with band energies, 4 runs (4 atoms, 50 k-points): from 6 s (bands at 7 k-points) to 8 s (bands at 48 k-points) on 4 vCPUs (Intel Xeon), summing to 28 s.", "Our DFT code, r²SCAN+rVV10+SOC single point with band energies (4 atoms, 36 k-points, bands at 11 k-points): 12 s on 4 vCPUs (Intel Xeon).", "Our DFT code, r²SCAN+rVV10+SOC single point with band energies (4 atoms, 36 k-points, with a search for the band edges over many further k-points): 8 s on 16 vCPUs (Intel Xeon).", "Together these used 9.5 vCPU-minutes."]}}